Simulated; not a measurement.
{"formula": "Y2CClF", "space_group": "P3m1", "property": "orbital make-up of the electronic states", "method": {"name": "r²SCAN+rVV10, with Löwdin's projections of the states", "program": "our DFT code", "known_error": "In our tests on 61 crystals, our DFT code and VASP agreed within 0.05 eV on a centre and 1 point on a share nine times in ten, but another choice of orbitals often changes a share by 10 to 60% of itself, and typically moves a centre by 0.1 eV, or by 0.3 for an early metal's d and 0.7 for a metal's p."}, "notes": ["Our DFT code projects the states on free atoms' orbitals, made orthogonal by Löwdin's method, and our own script averages over energy, so counts and shares are approximate.", "A shell's centre is the mean energy of the middle 80% of its filled states, over all its element's atoms, and its marks are the means around their 10% and 90% points. Its count includes its share of the bonds, so a formally empty shell has one too.", "What a shell has below the lowest energy that is counted, as in the 2s bands of N, O and F, is left out, so its count can be short.", "Energies are from the valence-band top, and states are counted down to −12 eV. A shell may have gaps between its marks, so its centre is a mean and needn't be a level. Weight in a distant band can pull a mark far out, and the centre too.", "The shares of the highest filled and the lowest empty state are means over any states that are degenerate with them. Those within 0.3 eV can differ, since a flatter band nearby can outweigh that state.", "The rest of the states lies in shells that aren't named, such as most elements' outer s, or in no orbital, as between the atoms. Most metals' empty p shells aren't projected on, so their neighbours' counts and shares take in part of that weight.", "The d shell of Y is wide enough to take in part of the neighbours' states, so its weight in the filled states can be too high.", "The remaining notes are on the crystal's structure and ground state.", "The gap in r²SCAN+rVV10 is typically 20 to 30% too narrow, by our tests."], "caution": "The crystal's structure or ground state is in some doubt; see the notes after the results.", "structure": {"cell": {"a": 3.663, "c": 7.713}, "sites": [["Y", "1a", 0, 0, 0], ["Y", "1b", "1/3", "2/3", 0.3498], ["C", "1c", "2/3", "1/3", 0.1866], ["Cl", "1a", 0, 0, 0.5895], ["F", "1b", "1/3", "2/3", 0.8816]], "relaxed_in": "r²SCAN+rVV10", "starting_structure": "a calculated one from the Open Quantum Materials Database"}, "values": {"filled_shells": {"Y 4d": {"electrons_per_atom": 1.6, "centre_eV": -2.54, "lower_mark_eV": -7.7, "upper_mark_eV": -0.2}, "C 2p": {"electrons_per_atom": 3.5, "centre_eV": -0.61, "lower_mark_eV": -1.3, "upper_mark_eV": -0.1}, "Cl 3p": {"electrons_per_atom": 5.4, "centre_eV": -4.3, "lower_mark_eV": -5.2, "upper_mark_eV": -3.5}, "F 2p": {"electrons_per_atom": 5.5, "centre_eV": -6.41, "lower_mark_eV": -6.7, "upper_mark_eV": -5.6}}, "shares_within_0.3_eV_of_the_valence_band_top_percent": {"C 2p": 60, "Y 4d": 35, "Cl 3p": 2, "F 2p": 1, "the rest": 3}, "shares_within_0.3_eV_of_the_conduction_band_bottom_percent": {"Y 4d": 88, "F 2p": 5, "C 2p": 4, "Cl 3p": 1, "the rest": 3}, "shares_of_the_highest_filled_state_percent": {"C 2p": 58, "Y 4d": 33, "Cl 3p": 4, "F 2p": 3, "the rest": 1}, "shares_of_the_lowest_empty_state_percent": {"Y 4d": 88, "F 2p": 5, "C 2p": 3, "the rest": 3}}, "ground_state": {"method": "r²SCAN+rVV10", "program": "our DFT code", "energy_above_hull_meV_per_atom": 18, "magnetic_order": "none"}, "notes_on_the_results": {"notes": ["The remaining notes are on the crystal's structure and ground state.", "The crystal's strongest bonds, judged by their lengths, formed layers before its relaxation, and now form a three-dimensional network."]}, "run_times": {"this_property": ["Our DFT code, r²SCAN+rVV10 single point with density of states (5 atoms, 256 k-points, 2,592-point k-mesh for the density of states): 10 s on 16 vCPUs (Intel Xeon)."]}}